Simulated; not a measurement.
{"formula": "AgGaSiSe4", "space_group": "I-4", "property": "point defect", "of": {"defect": "Eu on Ag's site"}, "method": {"name": "r²SCAN+rVV10 supercell at one k-point, searched from several starting structures in PBEsol, corrected for its size, and set against HSE06's band edges", "program": "VASP 6.6.1, with our DFT code for the band edges and the permittivity, and pydefect 0.10.1 for the correction", "known_error": "Levels of a 4f shell weren't checked against measurement, but in r²SCAN Eu's lay 1.1 and 2.9 eV nearer the valence band, in two crystals, than an empirical model of spectra puts them; formation energies were 0.5 eV off for Schottky and Frenkel pairs, nearly all in halides, and a like calculation of neutral oxygen vacancies was 0.8 eV off."}, "notes": ["Charges from +2 to −4 were calculated, in a supercell of 56 atoms whose images lie 11.5 Å apart. There, at one mean-value k-point, away from Γ, VASP relaxed 28 defect structures with PBEsol, and then, with r²SCAN+rVV10, the best at each charge that the defect held. A relaxation stops, often at its first step in the second functional, once it is predicted to gain under 4 meV more in the first or 8 meV in the second, and that gain is counted. One that runs out of steps may have up to 50 meV left. The size correction (after Kumagai and Oba) uses a static permittivity of 9.3 to 10.0 by axis.", "Where Eu has a partly filled d or f shell, its levels are less sure, since r²SCAN misplaces such a shell. Spin–orbit coupling is left out, though it is strong in the f shell of Eu.", "The remaining notes are on the crystal's structure and ground state.", "r²SCAN+rVV10 puts Cu's and Ag's filled d levels too high, so such a compound's gap is typically 0.6 to 1.1 eV too narrow, and can close."], "caution": "Some of these results are doubtful; see the notes after them.", "values": {"host_band_gap_eV": 2.64, "stable_charges": [1, -1], "transition_levels": [{"charges": "+1/-1", "above_valence_band_eV": 1.97, "below_conduction_band_eV": 0.67}], "formation_energy_with_fermi_level_at_valence_band_top_eV": {"+1": 0.46, "0": 2.6, "-1": 4.4, "-2": 7.29, "-3": 9.95, "-4": 13.32}, "formation_energy_with_fermi_level_in_mid_gap_eV": 1.78, "growth_for_these_energies": {"favours_the_defect": "most", "chemical_potentials_from_elements_at_0_K_eV": {"Eu": -4.25, "Ag": 0.0}, "in_equilibrium_with": ["elemental Si", "solid SiSe₂ (structure by analogy)", "solid Ga₂Se₃ from the Materials Project", "solid Eu₃Si₂Se₇ from our own calculations"]}, "unpaired_electrons": {"+1": 7, "-1": 7}, "capture_of_a_carrier": {"charge_before": -1, "captures": "hole", "zero_phonon_line_eV": 1.81, "relaxation_energy_eV": 0.59, "mean_phonon_energy_meV": 18, "huang_rhys_factor": 32.4, "classical_barrier_to_nonradiative_capture_eV": 0.63, "emission_peak_if_radiative_eV": 1.22, "emission_width_at_300_K_eV": 0.42}}, "structure": {"cell": {"a": 5.749, "c": 10.253}, "sites": [["Ag", "2a", 0, 0, 0], ["Ga", "2c", 0, 0.5, 0.25], ["Si", "2b", 0, 0, 0.5], ["Se", "8g", 0.2146, 0.2336, 0.6346]], "relaxed_in": "r²SCAN+rVV10", "starting_structure": "a guess, made by putting other elements into a structure that a learned potential had relaxed, and scaling its cell"}, "ground_state": {"method": "r²SCAN+rVV10", "program": "our DFT code", "energy_above_hull_meV_per_atom": 0, "magnetic_order": "none"}, "notes_on_the_results": {"notes": ["Aligned by the mean electrostatic potential, HSE06's valence-band top lies 0.38 eV below r²SCAN+rVV10's, and its conduction-band bottom 0.24 eV above r²SCAN+rVV10's, whose gap is 2.02 eV with the supercell's settings. Unless it is said below, a deep level stays put while those edges move, so its depth changes by that edge's shift.", "The level (+1/−1) takes more than one electron at once (negative U), and there the charge 0 lies 0.17 eV higher.", "At a charge of +1, with seven unpaired electrons and 99% of the atoms' spin on one Eu, it has 4 Se at 2.87 Å, where Ag had 4 Se at 2.63 Å. At a charge of −1, with seven unpaired electrons and 98% of the atoms' spin on one Eu, it has 5 Se at 2.80 to 3.18 Å and 1 Ga at 2.98 Å, where Ag had 4 Se at 2.63 Å, and lies 0.9 Å off the site, and one Se atom has moved 0.9 Å away from the defect's site.", "At a charge of −1 the defect can capture a hole from the valence-band top, which frees 1.81 eV. The atoms then move, by 6.5 amu^½ Å in mass-weighted distance, and give 0.59 eV to phonons, so the emission peaks at 1.22 eV. Of that relaxation, 0.06 eV is the correction for the cell's size, mostly for the ions' polarisation beyond it. The motion and its forces are only those within the cell. By the forces that set off that motion, the phonons' mean energy is 18 meV, and so the Huang–Rhys factor is 32. That makes the band 0.24 eV wide at half its height in the cold, and 0.42 eV at 300 K. The two states' parabolas cross 0.63 eV up, which is the classical barrier to capture without light. Any error in HSE06's gap passes into these energies. This capture is at the level (0/−1), 1.81 eV above the valence-band top and 0.84 eV below the conduction-band bottom. That isn't among the levels above, since the state at a charge of 0 misses being stable by 0.17 eV where it comes nearest. In that state, with eight unpaired electrons and 92% of the atoms' spin on one Eu, it has 5 Se at 2.81 to 3.38 Å and 1 Ga at 3.21 Å, where Ag had 4 Se at 2.63 Å, and lies 0.6 Å off the site. Stiff modes rule the phonons' mean energy, so the Huang–Rhys factor is a lower bound. This isn't the light of a transition within Eu's own d or f shells, which wasn't calculated. In our tests in GaN, this method's emission peaks were 0.15 to 0.9 eV too low.", "These numbers aren't settled, and are only for information. With the Fermi level at the valence-band top, the formation energy came out at 0.59 eV at a charge of +2.", "The size correction reaches 2.1 eV, so the energy at a charge of −4 is less sure. Each charge's spin was set by Hund's rule. Only the nearest neighbours are listed, so longer bonds may be left out. HSE06 often makes so wide a gap too narrow, by a few tenths of an eV or, in the widest, by over 2 eV, so levels may lie further from one edge or both than is given, and one just inside the true gap may be missed. The edges' error also passes into the formation energies of charged states, and of those with a shallow or localised carrier."]}, "run_times": {"this_property": ["Our DFT code, r²SCAN single point, 2 runs (7 atoms): 9 s (4×4×4 k-mesh) and 13 s (245 k-points) on 4 vCPUs (AMD EPYC).", "Our DFT code, r²SCAN single point with band energies, 2 runs (7 atoms, 4×4×4 k-mesh): 8 s (bands at 13 k-points) and 14 s (bands at 63 k-points) on 4 vCPUs (AMD EPYC).", "Our DFT code, HSE06 single point with band energies (7 atoms, 4×4×4 k-mesh, bands at 3 k-points): 2.2 min on 16 vCPUs (Intel Xeon).", "Our DFT code, r²SCAN single point with band energies (7 atoms, 5×5×5 k-mesh, bands at 4 k-points): 14 s on 4 vCPUs (Intel Xeon).", "Our DFT code, r²SCAN DFPT Γ-point phonons, permittivity and Born charges with their ground state (7 atoms, 5×5×5 k-mesh, further k-points of its own for the field's response): 51 s on 16 vCPUs (Intel Xeon).", "pydefect, finite-size charge corrections, 30 runs: 1 to 3 s each on 4 vCPUs, summing to 62 s.", "Its runs, timed or not, include those on the perfect crystal, and any on an element, but not those behind its hull of competing phases."]}}